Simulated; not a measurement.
{"formula": "BaYAuSe3", "space_group": "Pnma", "property": "orbital make-up of the electronic states", "method": {"name": "r²SCAN+rVV10, with Löwdin's projections of the states", "program": "our DFT code", "known_error": "In our tests on 61 crystals, our DFT code and VASP agreed within 0.05 eV on a centre and 1 point on a share nine times in ten, but another choice of orbitals often changes a share by 10 to 60% of itself, and typically moves a centre by 0.1 eV, or by 0.3 for an early metal's d and 0.7 for a metal's p."}, "notes": ["Our DFT code projects the states on free atoms' orbitals, made orthogonal by Löwdin's method, and our own script averages over energy, so counts and shares are approximate.", "A shell's centre is the mean energy of the middle 80% of its filled states, over all its element's atoms, and its marks are the means around their 10% and 90% points. Its count includes its share of the bonds, so a formally empty shell has one too.", "Energies are from the valence-band top, and states are counted down to −12 eV, or −17 for Ba 5p, Y 4d and Se 4p. A shell may have gaps between its marks, so its centre is a mean and needn't be a level. Weight in a distant band can pull a mark far out, and the centre too.", "The shares of the highest filled and the lowest empty state are means over any states that are degenerate with them. Those within 0.3 eV can differ, since a flatter band nearby can outweigh that state.", "The rest of the states lies in shells that aren't named, such as most elements' outer s, or in no orbital, as between the atoms. At the lowest empty state it is so large that the named shells are a poor description. Most metals' empty p shells aren't projected on, so their neighbours' counts and shares take in part of that weight.", "The empty d shell of Ba is projected on for the shares, and not for the counts.", "The d shells of Ba and Y are wide enough to take in part of the neighbours' states, so their weight in the filled states can be too high.", "These states are calculated without spin–orbit coupling, which would split Au 5d, Ba 5p and Se 4p."], "caution": "The crystal's structure or ground state is in some doubt; see the notes after the results.", "values": {"filled_shells": {"Ba 5p": {"electrons_per_atom": 6.0, "centre_eV": -13.1, "lower_mark_eV": -13.8, "upper_mark_eV": -12.2}, "Y 4d": {"electrons_per_atom": 1.9, "centre_eV": null, "lower_mark_eV": null, "upper_mark_eV": -1.5}, "Au 5d": {"electrons_per_atom": 9.7, "centre_eV": -3.85, "lower_mark_eV": -5.1, "upper_mark_eV": -1.6}, "Se 4p": {"electrons_per_atom": 4.9, "centre_eV": -2.62, "lower_mark_eV": -4.7, "upper_mark_eV": -1.1}}, "shares_within_0.3_eV_of_the_valence_band_top_percent": {"Se 4p": 66, "Au 5d": 26, "Ba 5d": 4, "Y 4d": 3, "the rest": 2}, "shares_within_0.3_eV_of_the_conduction_band_bottom_percent": {"Se 4p": 26, "Ba 5d": 20, "Y 4d": 19, "Au 5d": 2, "the rest": 33}, "shares_of_the_highest_filled_state_percent": {"Se 4p": 73, "Au 5d": 22, "Ba 5d": 2, "Y 4d": 1, "the rest": 1}, "shares_of_the_lowest_empty_state_percent": {"Se 4p": 32, "Ba 5d": 12, "Y 4d": 4, "Au 5d": 2, "the rest": 48}}, "structure": {"cell": {"a": 14.2, "b": 4.202, "c": 10.855}, "sites": [["Ba", "4c", 0.2281, 0.25, 0.0449], ["Y", "4c", 0.0161, 0.25, 0.3307], ["Au", "4c", 0.4952, 0.25, 0.5948], ["Se", "4c", 0.1001, 0.25, 0.5685], ["Se", "4c", 0.3557, 0.25, 0.7554], ["Se", "4c", 0.3876, 0.25, 0.3688]], "relaxed_in": "r²SCAN+rVV10", "starting_structure": "a calculated one from the Open Quantum Materials Database"}, "ground_state": {"method": "r²SCAN+rVV10", "program": "our DFT code", "energy_above_hull_meV_per_atom": 30, "magnetic_order": "none"}, "notes_on_the_results": {"notes": ["Part of Y 4d lies far down, among the s bands, which pull its lower mark down to −11.5 eV, and can pull its centre too, which comes out at −3.56 eV, so neither is given as a value.", "The highest energy at which Ba 5p holds most of the states is −12.93 eV, with no empty range between that and the next filled states.", "The remaining notes are on the crystal's structure and ground state.", "Another structure of this formula, one built by analogy with a form of BaGdAuSe₃, in space group Cmcm, lies 14 meV per atom below the crystal.", "At its size, the gap in r²SCAN+rVV10 is typically 20 to 40% too narrow, by our tests, and can be under half the real one."]}, "run_times": {"this_property": ["Our DFT code, r²SCAN+rVV10 single point with density of states, 2 runs (24 atoms, 63 k-points, 260-point k-mesh for the density of states): 1.8 to 1.9 min each on 16 vCPUs (Intel Xeon).", "Of these, the runs added for the analysis of the shells (methods run: r²SCAN+rVV10) used 30 vCPU-minutes.", "Of these, the runs added for the analysis of the band edges (methods run: r²SCAN+rVV10) used 29 vCPU-minutes.", "A calculation may also rest on runs that weren't added for it."]}}